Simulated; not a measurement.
{"formula": "LaFe2Al8", "space_group": "Pbam", "property": "orbital make-up of the electronic states", "method": {"name": "r²SCAN, with Löwdin's projections of the states", "program": "our DFT code", "known_error": "In our tests on 61 crystals, our DFT code and VASP agreed within 0.05 eV on a centre and 1 point on a share nine times in ten, but another choice of orbitals often changes a share by 10 to 60% of itself, and typically moves a centre by 0.1 eV, or by 0.3 for an early metal's d and 0.7 for a metal's p."}, "notes": ["Our DFT code projects the states on free atoms' orbitals, made orthogonal by Löwdin's method, and our own script averages over energy, so counts and shares are approximate.", "A shell's centre is the mean energy of the middle 80% of its filled states, over all its element's atoms, and its marks are the means around their 10% and 90% points. Its count includes its share of the bonds, so a formally empty shell has one too.", "Energies are from the Fermi level, and states are counted down to −12 eV, or −17 for La 5d and Al 3p. A shell may have gaps between its marks, so its centre is a mean and needn't be a level. Weight in a distant band can pull a mark far out, and the centre too.", "Densities of states are of both spins, and are converged to about 5%, except beside narrow peaks and in dips. Those at the Fermi level are averaged over about 0.1 eV, so beside a steep edge they take in its tail.", "The rest of the states lies in shells that aren't named, such as most elements' outer s, or in no orbital, as between the atoms. Most metals' empty p shells aren't projected on, so their neighbours' counts and shares take in part of that weight.", "The d shell of La is wide enough to take in part of the neighbours' states, so its weight in the filled states and at the Fermi level can be too high.", "The f shell of La is empty in the free atom, so its count is mixed in from other states, and its weight in the filled states and at the Fermi level depends much on the projection.", "The remaining notes are on the crystal's structure and ground state.", "r²SCAN can give a metal moments that are too large, or that the real one lacks, and can choose the wrong order."], "structure": {"cell": {"a": 12.528, "b": 14.334, "c": 4.068}, "sites": [["La", "4g", 0.1599, 0.1812, 0], ["Fe", "4g", 0.0314, 0.5868, 0], ["Fe", "4g", 0.1478, 0.9014, 0], ["Al", "2a", 0, 0, 0], ["Al", "2d", 0, 0.5, 0.5], ["Al", "4g", 0.0929, 0.7451, 0], ["Al", "4g", 0.1679, 0.4532, 0], ["Al", "4h", 0.0272, 0.8678, 0.5], ["Al", "4h", 0.0479, 0.3215, 0.5], ["Al", "4h", 0.1578, 0.6199, 0.5], ["Al", "4h", 0.1676, 0.0056, 0.5], ["Al", "4h", 0.2325, 0.828, 0.5]], "relaxed_in": "r²SCAN", "starting_structure": "a calculated one from the Materials Project"}, "values": {"filled_shells": {"La 5d": {"electrons_per_atom": 2.5, "centre_eV": -2.73, "lower_mark_eV": -6.0, "upper_mark_eV": -0.8}, "La 4f": {"electrons_per_atom": 0.2, "centre_eV": -1.19, "lower_mark_eV": -3.7, "upper_mark_eV": -0.2}, "Fe 3d": {"electrons_per_atom": 7.1, "centre_eV": -1.99, "lower_mark_eV": -3.8, "upper_mark_eV": -0.7}, "Al 3p": {"electrons_per_atom": 2.1, "centre_eV": -3.63, "lower_mark_eV": -7.8, "upper_mark_eV": -0.9}}, "states_at_the_fermi_level_per_eV_per_atom": 0.25, "mean_states_per_eV_per_atom_in_ranges_from_the_fermi_level": {"−1.5 to 0 eV": 0.58, "−0.3 to 0 eV": 0.35, "0 to 0.3 eV": 0.22, "0 to 1.5 eV": 0.42}, "shares_at_the_fermi_level_percent": {"Fe 3d": 38, "Al 3p": 36, "La 5d": 9, "La 4f": 4, "the rest": 13}, "states_at_the_fermi_level_per_eV_per_atom_of_its_element": {"La 5d": 0.25, "La 4f": 0.12, "Fe 3d": 0.53, "Al 3p": 0.12}}, "ground_state": {"method": "r²SCAN", "program": "our DFT code", "energy_above_hull_meV_per_atom": 0, "magnetic_order": "antiferromagnetic"}, "notes_on_the_results": {"notes": ["Within 1.5 eV of the Fermi level the density of states, per eV and atom and averaged over about 0.1 eV, is highest (0.90) at −1.15 eV. Within 1.5 eV of the Fermi level it is lowest (0.20) at +0.20 eV."]}, "run_times": {"this_property": ["Our DFT code, r²SCAN single point with density of states (88 atoms, 45 k-points, 240-point k-mesh for the density of states, spin-polarised): 21 min on 16 vCPUs (AMD EPYC)."]}}